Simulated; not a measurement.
{"formula": "FrAt2", "space_group": "C2/m", "property": "refractive index and optical absorption", "method": {"name": "r²SCAN+rVV10 by independent particles, moved to HSE06's gap, without excitons, local fields, phonons or spin–orbit coupling", "program": "dft", "known_error": "In our tests on 54 crystals with direct gaps over 1.2 eV, it missed the refractive index measured below the gap by 3% on average, while Abbe numbers were about a quarter too high, and absorption near the edge was often only half the measured."}, "notes": ["If p, d or f levels of At form a band edge, spin–orbit coupling mixes them, which can shrink the spread between polarisations.", "The onsets share the error of HSE06's gap. We have no test against measurement on compounds of Po or At, and in our tests on 56 of Tl, Pb or Bi, HSE06 without spin–orbit coupling missed the measured gap by 0.5 eV on average, and was usually too wide.", "Coordinates of k are in the reciprocal axes of the conventional cell.", "The remaining notes are on the crystal's structure and ground state.", "Nearly all the compounds of At and Fr from which the hull is built are copies of like elements' compounds, so a missing competing phase is likelier than usual.", "Spin–orbit coupling, left out unless a result names it, is strong in At. In our r²SCAN tests it raised four astatides' formation energies by 0.2 eV per At atom, lowered KAtF₄'s by as much, and narrowed the astatides' gaps by up to 0.9 eV.", "The ground state's two gaps alone don't show whether spin–orbit coupling has inverted the bands.", "The gap in r²SCAN+rVV10 is typically 20 to 30% too narrow, by our tests.", "With spin–orbit coupling a gap in r²SCAN+rVV10 is usually too narrow, unless the bands are inverted, so it needn't be nearer the real one than the gap without."], "caution": "Some of these results are doubtful; see the notes after them.", "structure": {"cell": {"a": 10.141, "b": 7.327, "c": 9.897, "beta": 91.73}, "sites": [["Fr", "4i", 0.2352, 0, 0.2619], ["At", "4i", 0.1421, 0, 0.6497], ["At", "4i", 0.3883, 0, 0.889]], "relaxed_in": "r²SCAN+rVV10", "starting_structure": "a guess, made by putting other elements into another crystal's structure, with its cell estimated from like compounds, by learned potentials and a fit to DFT's volumes"}, "values": {"refractive_index_at_long_wavelengths": 2.6, "electronic_permittivity": 8.07, "refractive_index_at_589_nm": 1.68, "refractive_index_at_589_nm_by_polarisation": {"at 45° from a": 1.35, "along b": 1.85, "at 43° from c": 1.85}, "birefringence_at_long_wavelengths": 2.418, "birefringence_at_589_nm": 0.497, "abbe_number": null, "onset_of_direct_absorption_at_1_per_μm_eV": 1.43, "onset_above_band_gap_eV": 0.07, "onset_of_direct_absorption_at_10_per_μm_eV": 1.45, "direct_absorption_at_589_nm_per_μm": 30, "efficiency_of_an_ideal_solar_cell_0.5_μm_thick_by_direct_absorption_percent": 30.9}, "ground_state": {"method": "r²SCAN+rVV10", "program": "dft", "energy_above_hull_meV_per_atom": 52, "magnetic_order": "none"}, "notes_on_the_results": {"notes": ["Every transition is moved up by 0.26 eV, which makes the least direct gap 1.43 eV, as in HSE06. The band gap in HSE06 is 1.36 eV, and without phonons nothing is absorbed between the two.", "The transition across r²SCAN+rVV10's least direct gap, at a point near k = (0.23, 0.01, 0.26), is allowed: its Kane energy 2|p|²/m is 6.62 eV, as a mean over polarisations.", "Some polarisation reaches 1 per μm at 1.43 eV, and at 4.36 eV all of them do, a spread of 2.93 eV. The first polarisation lies at 44° from a and the last at 44° from a, 0° apart. In between, the strongest absorption falls back to 0.17 per μm, at 3.52 eV.", "Up to 8 eV, the mean ε₂, smoothed by 0.1 eV, has peaks of 29 at 1.5 eV and 4.9 at 6.6 eV.", "Light of 589 nm lies above the direct gap, so the index there is the real part of a complex one, which we haven't tested and which can change fast with the wavelength. The mean index doesn't rise from 656 nm to 486, where it is 1.89 and 1.52, so it has no Abbe number.", "The mean indices, the absorption, its onsets and the efficiency are from n and k averaged over the three principal polarisations, whose permittivities are the eigenvalues of the complex tensor. The electronic permittivity is the mean of those eigenvalues in the static limit, and so needn't be the mean index squared. At 589 nm the three polarisations have indices of 1.35, 1.85 and 1.85, and coefficients 4πk/λ of 90, under 0.01 and 0.01 per μm. The onsets that are given for single polarisations are for linear ones, which needn't be these. Where the polarisations differ much, a real film or powder can be far from their mean, depending on its grains' size and orientation. For the first polarisation, ε₁ is negative, and a flat face would reflect 77% of the light, so the coefficient says how fast light dies away inside the crystal, and not how much of a beam is absorbed. Strong transitions at lower photon energies push at least one polarisation's ε₁ near or below zero there. Local fields and those transitions' lifetimes would move and weaken that resonance, so the values at this wavelength are only rough.", "Sunlight (AM1.5G) offers 34.2 mA/cm² above the band gap of 1.36 eV, of which a film 500 nm thick on a mirror, with no reflection at its front, absorbs 31.5 by direct transitions. With only the radiative loss of a perfect absorber with that gap, a film's efficiency would be 30.9%.", "At photon energies where a polarisation has a negative ε₁ and an ε₂ under 0.05, it reflects light and hardly absorbs it, so its k counts as zero in the absorption, the onsets and the efficiency.", "Spin–orbit coupling, which is left out, narrows the least direct gap by 0.29 eV, and may move the onsets by as much.", "The remaining notes are on the crystal's structure and ground state.", "Another structure of this formula, one built by analogy with a form of CsBr₂, in space group C2/m too but with its atoms arranged differently, lies 16 meV per atom below the crystal."]}, "run_times": {"this_property": ["HSE06 single point with band energies (6 atoms, 48 k-points, bands at 5 k-points): 58 s on 32 vCPUs (Intel Xeon).", "r²SCAN+rVV10 single point with independent-particle optics, 2 runs (6 atoms, 48 k-points): 77 s (1 k-point for the optics, 14 empty bands) and 31 min (59 empty bands, k·p interpolation between the k-points) on 4 vCPUs (Intel Xeon).", "Together these used 2.7 vCPU-hours."]}}